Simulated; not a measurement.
{"formula": "La2Pd3CuAl4", "space_group": "P-4m2", "property": "relaxed structure and formation energy", "method": {"name": "r²SCAN", "program": "dft", "known_error": "On alloys and other crystals with few anions or none in our tests, it missed measured formation enthalpies by 0.05 eV per atom and volumes by 1.5% on average. Its competing phases and elements may have used any of our builds. Put on one zero, their energies agreed within 0.13 meV per atom in nine of ten, but about one magnetic run in fifty ended in another state."}, "notes": ["A learned potential took the relaxation's first steps, and DFT finished it. No distortion of lower symmetry was looked for, except any that an order of spins or orbitals brings, so the crystal may be unstable against one.", "The hull is built from a list of measured and predicted phases of these elements, in the same method. Most of those were relaxed by a learned potential and then loosely by DFT, which in a few left the potential's cell as it was.", "In our tests the cohesive energies of 22 transition metals missed by 0.4 eV per atom on average, and a compound carries its elements' errors in proportion.", "The states at the Fermi level are averaged over about 0.1 eV.", "A label such as Pd1 counts that element's sites, in the structure's order.", "The formation energy is relative to double hcp La, fcc Pd (ferromagnetic in r²SCAN, unlike the real metal; the moments lower that metal by about 10 meV per Pd atom), fcc Cu and fcc Al.", "Our list of phases has no other structure of this formula, so none was compared."], "structure": {"cell": {"a": 4.409, "c": 10.047}, "sites": [["La", "2g", 0, 0.5, 0.2437], ["Pd", "1a", 0, 0, 0], ["Pd", "2g", 0, 0.5, 0.6294], ["Cu", "1b", 0.5, 0.5, 0], ["Al", "1c", 0.5, 0.5, 0.5], ["Al", "1d", 0, 0, 0.5], ["Al", "2g", 0, 0.5, 0.8798]], "relaxed_in": "r²SCAN", "before_relaxation": {"source": "a calculated one from the Alexandria database", "space_group": "P-4m2", "cell": {"a": 4.434, "c": 10.075}, "sites": [["La", "2g", 0, 0.5, 0.2458], ["Pd", "1a", 0, 0, 0], ["Pd", "2g", 0, 0.5, 0.6304], ["Cu", "1b", 0.5, 0.5, 0], ["Al", "1c", 0.5, 0.5, 0.5], ["Al", "1d", 0, 0, 0.5], ["Al", "2g", 0, 0.5, 0.881]]}}, "values": {"formation_energy_eV_per_atom": -0.765, "energy_above_hull_meV_per_atom": 26, "cohesive_energy_eV_per_atom": 4.61, "band_gap_eV": 0.0, "states_at_fermi_level_per_eV_per_atom": 0.7, "unenhanced_sommerfeld_coefficient_mJ_per_K2_per_mol_of_atoms": 1.65, "density_g_per_cm3": 6.54, "volume_Å3_per_atom": 19.53, "magnetic_order": "none", "dimensions_of_bonding": 3, "is_polar": false, "nearest_neighbours_Å": {"Cu–Al": 2.51, "Pd–Al": 2.51, "La–Pd": 3.29}, "neighbours": {"La": "6 Pd (2 at 3.29 and 4 at 3.37 Å), 2 Cu at 3.29 Å and 8 Al (4 at 3.36 and 4 at 3.39 Å)", "Pd1": "4 Al at 2.51 Å, 4 Cu at 3.12 Å and 4 La at 3.29 Å", "Pd2": "5 Al (1 at 2.52 and 4 at 2.56 Å) and 4 La at 3.37 Å", "Cu": "4 Al at 2.51 Å, 4 Pd at 3.12 Å and 4 La at 3.29 Å", "Al1 and Al2": "4 Pd at 2.56 Å, 4 Al at 3.12 Å and 4 La at 3.39 Å", "Al3": "3 Pd (2 at 2.51 and 1 at 2.52 Å), 2 Cu at 2.51 Å and 4 La at 3.36 Å"}, "lowest_mixture_of_other_formulas": [{"formula": "La3Pd4Al4", "space_group": "Immm", "share_of_atoms": 0.454, "formation_energy_eV_per_atom": -0.875, "structure_is_from": "Alexandria"}, {"formula": "LaPd2Al3", "space_group": "P6/mmm", "share_of_atoms": 0.362, "formation_energy_eV_per_atom": -0.877, "structure_is_from": "the Materials Project"}, {"formula": "LaCu9Al4", "space_group": "I4/mcm", "share_of_atoms": 0.156, "formation_energy_eV_per_atom": -0.324, "structure_is_by_analogy": true}, {"formula": "LaPd3Al2", "space_group": "Pnma", "share_of_atoms": 0.029, "formation_energy_eV_per_atom": -0.915, "structure_is_from": "OQMD"}], "energy_above_that_mixture_meV_per_atom": 26}, "notes_on_the_results": {"notes": ["No lower state came from starting with parallel or opposed spins."]}, "run_times": {"relaxation_and_ground_state": ["The learned potential PET-MAD, first guess at the structure, which DFT may not use (10 atoms): 11 s on 4 vCPUs (AMD EPYC).", "r²SCAN single point, 8 runs (10 atoms): from 10 s (196 k-points, light settings) to 32 s (192 k-points, spin-polarised, light settings) on 4 vCPUs (AMD EPYC), summing to 2.8 min.", "r²SCAN single point, 4 runs (20 atoms, spin-polarised, light settings): from 16 s to 35 s (both of those: 98 k-points) on 16 vCPUs (AMD EPYC), summing to 1.7 min.", "r²SCAN relaxation (10 atoms, 196 k-points, 4 steps): 23 s on 4 vCPUs (AMD EPYC).", "r²SCAN single point with band energies (10 atoms, 256 k-points, bands at 115 k-points): 8 s on 16 vCPUs (AMD EPYC).", "Together these used 43 vCPU-minutes."]}}